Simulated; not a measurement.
{"formula": "NaZnZr2F11", "space_group": "C2/m", "property": "orbital make-up of the electronic states", "method": {"name": "r²SCAN, with Löwdin's projections of the states", "program": "our DFT code", "known_error": "In our tests on 61 crystals, our DFT code and VASP agreed within 0.05 eV on a centre and 1 point on a share nine times in ten, but another choice of orbitals often changes a share by 10 to 60% of itself, and typically moves a centre by 0.1 eV, or by 0.3 for an early metal's d and 0.7 for a metal's p."}, "notes": ["Our DFT code projects the states on free atoms' orbitals, made orthogonal by Löwdin's method, and our own script averages over energy, so counts and shares are approximate.", "A shell's centre is the mean energy of the middle 80% of its filled states, over all its element's atoms, and its marks are the means around their 10% and 90% points. Its count includes its share of the bonds, so a formally empty shell has one too.", "What a shell has below the lowest energy that is counted, as in the 2s bands of N, O and F, is left out, so its count can be short.", "In our tests against measurement (in arXiv:1505.05245 and arXiv:2007.11150), r²SCAN put the d states of Zn and Cd 1.6 to 3.2 eV too high.", "Energies are from the valence-band top, and states are counted down to −12 eV, or −17 for Zn 3d. A shell may have gaps between its marks, so its centre is a mean and needn't be a level. Weight in a distant band can pull a mark far out, and the centre too.", "The shares of the highest filled and the lowest empty state are means over any states that are degenerate with them. Those within 0.3 eV can differ, since a flatter band nearby can outweigh that state.", "The rest of the states lies in shells that aren't named, such as most elements' outer s, or in no orbital, as between the atoms. Most metals' empty p shells aren't projected on, so their neighbours' counts and shares take in part of that weight.", "The remaining notes are on the crystal's structure and ground state.", "The gap of a halide in r²SCAN is typically 25 to 35% too narrow, by our tests."], "structure": {"cell": {"a": 9.111, "b": 6.712, "c": 7.77, "beta": 116.36}, "sites": [["Na", "2a", 0, 0, 0], ["Zn", "2c", 0, 0, 0.5], ["Zr", "4i", 0.4935, 0, 0.764], ["F", "2d", 0, 0.5, 0.5], ["F", "4g", 0, 0.3277, 0], ["F", "4i", 0.2456, 0, 0.6506], ["F", "4i", 0.2673, 0, 0.1068], ["F", "8j", 0.0171, 0.2043, 0.3133]], "relaxed_in": "r²SCAN", "starting_structure": "a measured one from the Crystallography Open Database"}, "values": {"filled_shells": {"Zn 3d": {"electrons_per_atom": 10.0, "centre_eV": -2.17, "lower_mark_eV": -3.9, "upper_mark_eV": -0.2}, "Zr 4d": {"electrons_per_atom": 1.5, "centre_eV": -3.23, "lower_mark_eV": -4.5, "upper_mark_eV": -1.6}, "F 2p": {"electrons_per_atom": 5.6, "centre_eV": -2.07, "lower_mark_eV": -3.9, "upper_mark_eV": -0.8}}, "shares_within_0.3_eV_of_the_valence_band_top_percent": {"F 2p": 55, "Zn 3d": 42, "Zr 4d": 1, "the rest": 2}, "shares_within_0.3_eV_of_the_conduction_band_bottom_percent": {"Zr 4d": 85, "F 2p": 12, "the rest": 3}, "shares_of_the_highest_filled_state_percent": {"F 2p": 60, "Zn 3d": 39, "the rest": 1}, "shares_of_the_lowest_empty_state_percent": {"Zr 4d": 89, "F 2p": 10, "the rest": 2}}, "ground_state": {"method": "r²SCAN", "program": "our DFT code", "energy_above_hull_meV_per_atom": 4, "magnetic_order": "none"}, "run_times": {"this_property": ["Our DFT code, r²SCAN single point with density of states (15 atoms, 100 k-points, 968-point k-mesh for the density of states): 23 s on 16 vCPUs (AMD EPYC)."]}}